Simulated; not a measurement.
{"formula": "Gd3CoNi", "space_group": "C2/m", "property": "surface energy and work function", "of": {"face": "(2 0 -1)", "termination": "Gd, with Gd at 1.27 Å and Co at 1.40 Å beneath it as cut"}, "method": {"name": "r²SCAN on a slab", "program": "dft", "known_error": "In our r²SCAN tests on four faces of Fe and Ni, work functions were 0.25 to 1.0 eV too low, and Fe's mean surface energy matched measurement; other magnets' are untested."}, "notes": ["The slab was started in the crystal's magnetic order, and no other was tried at the face.", "The surface stress is rough: in our test on one face of a metal, it went from 0.8 to 1.9 N/m with the mesh and the thickness.", "The moments are sizes, for each element's outermost atoms, however deep those lie. Each is within a sphere whose radius is about 0.4 of its atom's shortest bond, so a change in that bond at the face changes the value by that alone.", "The cut breaks 29.3 Gd–Gd (3.54 to 3.67 Å), 5.3 Gd–Co (3.16 Å) and 5.3 Gd–Ni (3.00 Å) bonds per nm², for the two new faces together.", "The slab is bare and stoichiometric. A learned potential (PET-OMat, with Tb for Gd) chose its cut and starting positions, from which r²SCAN relaxed it. A reconstruction may have been missed, and no other thickness was tried.", "The remaining notes are on the crystal's structure and ground state.", "r²SCAN puts the magnetic metals Cr, Fe and Co too low in energy beside many of their compounds, so one that has been made can seem unstable, most of all where that element is among its competing phases.", "r²SCAN can give a metal moments that are too large, or that the real one lacks, and can choose the wrong order."], "values": {"surface_energy_J_per_m2": 0.88, "work_function_eV": 2.64, "tensile_surface_stress_averaged_over_directions_N_per_m": 1.2, "outer_atoms_move_out_from_slab_middle_A": {"Gd": -0.09}, "moment_within_spheres_of_topmost_atoms_μB": {"Gd": 7.31, "Co": 1.25}, "their_moment_within_spheres_in_the_crystal_μB": {"Gd": 7.31, "Co": 1.43}}, "structure": {"cell": {"a": 13.343, "b": 3.763, "c": 9.741, "beta": 107.79}, "sites": [["Gd", "4i", 0.1016, 0, 0.1767], ["Gd", "4i", 0.3588, 0, 0.132], ["Gd", "4i", 0.3682, 0, 0.5059], ["Co", "4i", 0.2366, 0, 0.7255], ["Ni", "4i", 0.0395, 0, 0.6353]], "relaxed_in": "r²SCAN", "starting_structure": "a measured one from the Crystallography Open Database", "slab": {"atoms": 20, "thickness_A": 12.4, "surface_cell": {"a": 3.76, "b": 10.16, "gamma": 79.3}}}, "ground_state": {"method": "r²SCAN", "program": "dft", "energy_above_hull_meV_per_atom": 19, "magnetic_order": "ferrimagnetic"}, "run_times": {"this_property": ["The learned potential PET-OMat, first guess at the structure, which DFT may not use (10 atoms): 8 s on 4 vCPUs (Intel Xeon).", "The learned potential PET-OMat, screening and relaxations of candidate slabs, 3 runs (at most 96 atoms): from 44 s (1 face) to 3.3 min (16 faces) on 16 vCPUs, summing to 4.8 min.", "r²SCAN relaxation in a fixed cell, 3 runs (20 atoms, spin-polarised, cell with vacuum): from 3.9 min (40 k-points, 7 steps) to 4.9 min (40 k-points, 6 steps) on 16 vCPUs (Intel Xeon), summing to 13 min.", "r²SCAN single point, 6 runs (spin-polarised): from 79 s (10 atoms, 840 k-points) to 5.5 min (20 atoms, 90 k-points, cell with vacuum) on 16 vCPUs, summing to 23 min.", "Together these used 11 vCPU-hours.", "These runs were for 3 cuts of its faces together."]}}